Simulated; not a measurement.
{"formula": "Zn5TeSe4", "space_group": "R3m", "property": "Pockels effect", "method": {"name": "r²SCAN perturbation theory for χ⁽²⁾, the Raman tensors, the Born charges and the vibrations at Γ, in a clamped cell at 0 K and at low optical frequency", "program": "The DFT code, with our own scripts for combining those by Veithen, Gonze and Ghosez's formula", "known_error": "In our tests on three crystals whose gaps in r²SCAN are under 1.5 eV, CdSe's r was 0.9 times the measured one, GaAs's 1.4 times, and CuCl's had the wrong sign."}, "notes": ["r is in Voigt's notation, with x along a and z along c. Symmetry gives the entries that aren't listed, and all change sign in the inverted crystal.", "Each largest value is over all polarisations of the light and directions of the field. The field's sense, which isn't given, is the one that makes r positive, and its parts' signs follow that.", "A field E changes the refractive index n by −n³rE/2.", "The values leave out spin–orbit coupling.", "The remaining notes are on the crystal's structure and ground state.", "With spin–orbit coupling a gap in r²SCAN is usually too narrow, so it needn't be nearer the real one than the gap without."], "caution": "The crystal's structure or ground state is in some doubt; see the notes after the results.", "values": {"largest_r_pm_per_V": 3.2, "largest_n3r_pm_per_V": 55.9, "largest_n3r_over_the_permittivity_along_the_field_pm_per_V": 5.74, "of_the_largest_r": {"light_polarised": "along c", "field": "along c", "electrons_part_pm_per_V": 3.14, "ions_part_pm_per_V": 0.06, "clamped_permittivity_along_the_field": 9.75, "vibrations_that_give_most": [{"frequency_cm-1": 208, "part_pm_per_V": 0.13, "kinetic_energy": "54% on Zn and 43% on Se"}, {"frequency_cm-1": 191, "part_pm_per_V": -0.08, "kinetic_energy": "63% on Zn, 25% on Te and 12% on Se"}]}, "r_pm_per_V": {"r33": -3.2, "r22": 2.21, "r13": 1.44, "r51": 1.44}, "electrons_parts_pm_per_V": {"r33": -3.14, "r22": 2.05, "r13": 1.33, "r51": 1.33}, "ions_parts_pm_per_V": {"r33": -0.06, "r22": 0.16, "r13": 0.12, "r51": 0.1}, "refractive_indices_for_light_polarised": {"across c": 2.604, "along c": 2.596}}, "structure": {"cell": {"a": 4.072, "c": 49.845}, "sites": [["Zn", "3a", 0, 0, 0], ["Zn", "3a", 0, 0, 0.1946], ["Zn", "3a", 0, 0, 0.398], ["Zn", "3a", 0, 0, 0.593], ["Zn", "3a", 0, 0, 0.7963], ["Te", "3a", 0, 0, 0.6459], ["Se", "3a", 0, 0, 0.049], ["Se", "3a", 0, 0, 0.2439], ["Se", "3a", 0, 0, 0.4473], ["Se", "3a", 0, 0, 0.8456]], "relaxed_in": "r²SCAN", "starting_structure": "a calculated one from the Alexandria database"}, "ground_state": {"method": "r²SCAN", "program": "dft", "energy_above_hull_meV_per_atom": 20, "magnetic_order": "none"}, "notes_on_the_results": {"notes": ["The electrons' response keeps r²SCAN's own gap, which is about 1.0 eV on its k-mesh, though a mesh can miss the band edges. The cell is clamped, as above its acoustic resonances, so the part that a piezoelectric strain adds is left out.", "The product n³r is largest for about the same light and field as r.", "The ratio of n³r to the clamped permittivity along the field is largest for about the same light and field as r.", "The remaining notes are on the crystal's structure and ground state.", "Without spin–orbit coupling, a narrow gap in r²SCAN of a compound of Sb, Te, Hg or Tl can be too wide as well as too narrow."]}, "run_times": {"this_property": ["r²SCAN DFPT Raman tensors and χ⁽²⁾ with their ground state (10 atoms, 49 k-points, 1,323-point k-mesh for the density and further k-points of its own for the field's response): 7.3 min on 16 vCPUs (AMD EPYC).", "r²SCAN DFPT Γ-point phonons, permittivity and Born charges with their ground state (10 atoms, 121 k-points, 289-point k-mesh for the density and further k-points of its own for the field's response): 2.3 min on 16 vCPUs (AMD EPYC).", "Together these used 2.6 vCPU-hours."]}}